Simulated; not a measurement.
{"formula": "CeHf3O8", "space_group": "P1", "property": "vacancy", "of": {"defect": "Hf vacancy", "site": ["Hf", "1a", 0.4815, 0.5132, 0.9538], "charge": 0}, "method": {"name": "r²SCAN supercell, relaxed in a fixed cell", "program": "dft", "known_error": "In 25 pure metals the vacancy's energy was 0.3 eV from the measured one on average and up to 1.1 eV off, and five vacancies other than O's in compounds with a gap were 0.2 to 1.1 eV too low; no alloy or metallic compound was checked, and of magnetic compounds only two oxides, whose O vacancies were 0.3 and 0.9 eV too high."}, "notes": ["It is in a supercell of 96 atoms that repeats every 10.6 Å.", "Without a U, a semilocal functional misjudges the 4f shell of Ce. So a vacancy that changes the number of 4f electrons may be 1 eV or more off, and in an oxide one that adds to them is probably too cheap.", "In the compound the chemical potential of Hf is at most its element's, and wherever it is lower, the vacancy costs less by as much.", "Only the neutral defect was calculated, though in a crystal with a gap a charged one may cost less.", "An element's sites are numbered in the order in which the structure lists them.", "The values leave out spin–orbit coupling.", "The remaining notes are on the crystal's structure and ground state.", "The gap in r²SCAN is typically 20 to 30% too narrow, by our tests.", "With spin–orbit coupling a gap in r²SCAN is usually too narrow, so it needn't be nearer the real one than the gap without."], "structure": {"cell": {"a": 5.154, "b": 5.175, "c": 5.311, "alpha": 91.42, "beta": 90.39, "gamma": 91.58}, "sites": [["Ce", "1a", 0, 0, 0], ["Hf", "1a", 0.0246, 0.5139, 0.4563], ["Hf", "1a", 0.4815, 0.5132, 0.9538], ["Hf", "1a", 0.4838, 0.0194, 0.513], ["O", "1a", 0.2192, 0.2694, 0.705], ["O", "1a", 0.244, 0.7559, 0.74], ["O", "1a", 0.2951, 0.7592, 0.2535], ["O", "1a", 0.2996, 0.2706, 0.2233], ["O", "1a", 0.6626, 0.1782, 0.8456], ["O", "1a", 0.7218, 0.6904, 0.6495], ["O", "1a", 0.8116, 0.6293, 0.1434], ["O", "1a", 0.8166, 0.1615, 0.365]], "relaxed_in": "r²SCAN", "starting_structure": "an ordered model of a disordered alloy, made by putting other elements into a structure from the Materials Project or the Crystallography Open Database and relaxing it with the learned potential PET-OMat"}, "values": {"formation_energy_with_its_atom_put_in_its_element_eV": 15.25, "element_as": "hcp Hf (space group P6_3/mmc)", "change_of_net_moment_muB": 0.0}, "ground_state": {"method": "r²SCAN", "program": "dft", "energy_above_hull_meV_per_atom": 56, "magnetic_order": "none"}, "notes_on_the_results": {"notes": ["Of the sites that DFT relaxed, the cheapest is Hf2. With no atom moved, it would take 19.99 eV in a run without spin, and perhaps far less with spin.", "Relaxing moves the nearest atoms: 7 O by between 0.86 Å inwards and 0.36 Å outwards. That counts only the distance from the site, and the whole move is up to 1.28 Å. The distances that shorten by 0.4 Å or more, to under 3.6 Å, are 1 Ce–O from 3.49 to 2.92 Å, 2 O–O from 2.83 to 1.45 Å, 1 Ce–O from 4.08 to 3.51 Å, 1 Hf–O from 3.77 to 3.24 Å, 1 Hf–O from 4.06 to 3.27 Å, 1 Hf–O from 4.08 to 3.59 Å and 3 more, which may include new bonds.", "The crystal's gap in r²SCAN is 2.20 eV, and the vacancy leaves 2.0 electrons in it, about 0.4 eV above the valence band. Its empty levels lie down to about 0.3 eV under the conduction band.", "A learned potential (PET-OMat) gave DFT its first guesses. It also pushed the atoms around this vacancy to look for other minima, and the lowest that it reached in that way led DFT to the form that counts. Such a search can miss a still lower one. 18 further starting structures for DFT had a new bond or two between the vacancy's anions. Those gave no clearly lower form. Also relaxed: Hf3 from a pushed guess, 0.05 eV higher (its largest move is O's 0.90 Å and its shortest new contact is O–O at 1.32 Å); Hf3 from a starting structure with bonded anions, 0.13 eV higher (its largest move is O's 1.50 Å, its shortest new contact is O–O at 1.42 Å and its highest filled level lies about 0.4 eV above the valence band); Hf1 from a pushed guess, 0.13 eV higher (its largest move is O's 1.04 Å and its shortest new contact is O–O at 1.32 Å); Hf2 from a starting structure with bonded anions, 0.49 eV higher; Hf1 from a starting structure with bonded anions, 0.59 eV higher; Hf1 from a starting structure with bonded anions, 0.64 eV higher; Hf2 from a starting structure with bonded anions, 0.78 eV higher; Hf3 from a starting structure with bonded anions, 0.84 eV higher; Hf2 from a starting structure with bonded anions, 0.84 eV higher; Hf2 from a starting structure with bonded anions, 0.88 eV higher; Hf2 from the undistorted crystal, 1.03 eV higher; Hf1 from a starting structure with bonded anions, 1.08 eV higher; and 9 more."]}, "run_times": {"this_property": ["The learned potential PET-OMat, relaxations of a supercell with a vacancy (95 atoms, 3 defect positions): 3.9 min on 16 vCPUs (AMD EPYC).", "r²SCAN relaxation in a fixed cell, 35 runs (8 k-points): from 12 min (96 atoms, 5 steps) to 2.2 h (95 atoms, 51 steps) on 16 vCPUs (AMD EPYC), summing to 30 h.", "r²SCAN single point, 64 runs (95 atoms): from 3.3 min (8 k-points) to 43 min (3×3×3 k-mesh, spin-polarised) on 16 vCPUs (AMD EPYC), summing to 11 h.", "r²SCAN single point, 2 runs (12 atoms): 13 s (64 k-points) and 54 s (216 k-points) on 4 vCPUs (AMD EPYC).", "Together these used 657 vCPU-hours.", "Its runs, timed or not, include those on the perfect crystal, but not any shared ones behind its element's energy."]}}